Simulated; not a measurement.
{"formula": "BiCdInCl6", "space_group": "P-31c", "property": "relaxed structure and formation energy", "method": {"name": "r²SCAN+rVV10", "program": "dft"}, "notes": ["A learned potential took the relaxation's first steps, and DFT finished it. No distortion of lower symmetry was looked for, except any that an order of spins or orbitals brings, so the crystal may be unstable against one.", "The values with spin–orbit coupling rest on a further run, with no atom moved. All the others leave it out. In our tests on four compounds of Pb, formation energies lay 0.12 eV per atom below measured enthalpies on average without the coupling, and 0.03 below with it.", "The hull is built from a list of measured and predicted phases of these elements, in the same method. Most of those were relaxed by a learned potential and then loosely by DFT, which in a few left the potential's cell as it was.", "Without spin–orbit coupling, which lowers free atoms of Tl, Pb, Bi and Po, the cohesive energy is too high.", "Through its 6 Cl, Bi shares edges with 3 Cd, and corners with 6 In. Through its 6 Cl, Cd shares edges with 3 Bi, and corners with 6 In. Through its 6 Cl, In shares corners with 6 Bi and 6 Cd.", "The formation energy is relative to rhombohedral Bi, hcp Cd, fcc In and Cl₂ molecules.", "Our list of phases has no other structure of this formula, so none was compared.", "Without spin–orbit coupling, the gap in r²SCAN+rVV10 of a compound of Pb, Bi or Po can be far wider than the real one, as it is in PbTe and Bi₂Te₃.", "With spin–orbit coupling a gap in r²SCAN+rVV10 is usually too narrow, so it needn't be nearer the real one than the gap without."], "structure": {"cell": {"a": 6.943, "c": 13.209}, "sites": [["Bi", "2c", "1/3", "2/3", 0.25], ["Cd", "2d", "2/3", "1/3", 0.25], ["In", "2b", 0, 0, 0], ["Cl", "12i", 0.0096, 0.3757, 0.6337]], "relaxed_in": "r²SCAN+rVV10", "before_relaxation": {"source": "a calculated one from the Alexandria database", "space_group": "P-31c", "cell": {"a": 7.04, "c": 13.884}, "sites": [["Bi", "2c", "1/3", "2/3", 0.25], ["Cd", "2d", "2/3", "1/3", 0.25], ["In", "2b", 0, 0, 0], ["Cl", "12i", 0.0075, 0.3721, 0.6393]]}}, "values": {"formation_energy_eV_per_atom": -1.226, "energy_above_hull_meV_per_atom": 82, "cohesive_energy_eV_per_atom": 2.83, "band_gap_eV": 3.04, "gap_is_direct": false, "least_direct_gap_eV": 3.17, "density_g_per_cm3": 3.91, "volume_Å3_per_atom": 30.64, "magnetic_order": "none", "formation_energy_with_spin_orbit_eV_per_atom": -1.175, "band_gap_with_spin_orbit_eV": 2.02, "least_direct_gap_with_spin_orbit_eV": 2.07, "dimensions_of_bonding": 3, "is_polar": false, "nearest_neighbours_Å": {"Cd–Cl": 2.64, "Bi–Cl": 2.72, "In–Cl": 3.12}, "neighbours": {"Bi": "6 Cl at 2.72 Å [BiCl₆ octahedron, angles 82 to 97°]", "Cd": "6 Cl at 2.64 Å [CdCl₆ octahedron, angles 85 to 97°]", "In": "6 Cl at 3.12 Å [InCl₆ octahedron]", "Cl": "1 Cd at 2.64 Å, 1 Bi at 2.72 Å (Cd–Cl–Bi 97°) and 1 In at 3.12 Å"}, "lowest_mixture_of_other_formulas": [{"formula": "InCl3", "space_group": "C2/m", "share_of_atoms": 0.444, "formation_energy_eV_per_atom": -1.461, "structure_is_by_analogy": true}, {"formula": "CdCl2", "space_group": "R-3m", "share_of_atoms": 0.333, "formation_energy_eV_per_atom": -1.429, "structure_is_from": "the Materials Project"}, {"formula": "BiCl3", "space_group": "Cmc2_1", "share_of_atoms": 0.148, "formation_energy_eV_per_atom": -1.23, "structure_is_from": "our own calculations"}, {"formula": "Bi", "share_of_atoms": 0.074}], "energy_above_that_mixture_meV_per_atom": 82}, "notes_on_the_results": {"notes": ["No moments survive from a start with parallel spins.", "The band gap is indirect, from a point near k = (0.33, 0.33, 0.34) to Γ. The least direct gap lies at a point near k = (0.33, 0.33, 0.22). Here k is in the reciprocal axes of the conventional cell."], "on_the_method": {"known_error": "On compounds with a large volume per atom in our tests, it missed measured formation enthalpies by 0.06 eV per atom and volumes by 1.7% on average. Its competing phases and elements may have used any of our builds. Put on one zero, their energies agreed within 0.13 meV per atom in nine of ten, but about one magnetic run in fifty ended in another state."}}, "run_times": {"relaxation_and_ground_state": ["The learned potential PET-MAD, first guess at the structure, which DFT may not use (18 atoms): 14 s on 4 vCPUs (Intel Xeon).", "r²SCAN+rVV10 single point (18 atoms, 32 k-points, spin-polarised): 14 s on 16 vCPUs (Intel Xeon).", "r²SCAN+rVV10 single point (18 atoms, 12 k-points): 13 s on 4 vCPUs (Intel Xeon).", "r²SCAN+rVV10 relaxation, 2 runs (18 atoms): 13 s (75 k-points, 2 steps) and 27 s (32 k-points, 7 steps) on 16 vCPUs (Intel Xeon).", "r²SCAN+rVV10 single point with band energies, 3 runs (18 atoms, 32 k-points): from 9 s (bands at 31 k-points) to 18 s (bands at 27 k-points) on 16 vCPUs, summing to 37 s.", "r²SCAN+rVV10+SOC single point with band energies, 2 runs (18 atoms, 12 k-points): 17 s (with a search for the band edges over many further k-points) and 34 s (bands at 11 k-points) on 16 vCPUs (Intel Xeon).", "Together these used 40 vCPU-minutes."]}}